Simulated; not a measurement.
{"formula": "Pt2Ag2Au3", "space_group": "C2/m", "property": "orbital make-up of the electronic states", "method": {"name": "r²SCAN, with Löwdin's projections of the states", "program": "our DFT code", "known_error": "In our tests on 61 crystals, our DFT code and VASP agreed within 0.05 eV on a centre and 1 point on a share nine times in ten, but another choice of orbitals often changes a share by 10 to 60% of itself, and typically moves a centre by 0.1 eV, or by 0.3 for an early metal's d and 0.7 for a metal's p."}, "notes": ["Our DFT code projects the states on free atoms' orbitals, made orthogonal by Löwdin's method, and our own script averages over energy, so counts and shares are approximate.", "A shell's centre is the mean energy of the middle 80% of its filled states, over all its element's atoms, and its marks are the means around their 10% and 90% points. Its count includes its share of the bonds, so a formally empty shell has one too.", "Energies are from the Fermi level, and states are counted down to −12 eV. A shell may have gaps between its marks, so its centre is a mean and needn't be a level. Weight in a distant band can pull a mark far out, and the centre too.", "Densities of states are of both spins, and are converged to about 5%, except beside narrow peaks and in dips. Those at the Fermi level are averaged over about 0.1 eV, so beside a steep edge they take in its tail.", "The rest of the states lies in shells that aren't named, such as most elements' outer s, or in no orbital, as between the atoms. Most metals' empty p shells aren't projected on, so their neighbours' counts and shares take in part of that weight.", "These states are calculated without spin–orbit coupling, which would split Au 5d and Pt 5d."], "values": {"filled_shells": {"Pt 5d": {"electrons_per_atom": 9.2, "centre_eV": -2.45, "lower_mark_eV": -5.3, "upper_mark_eV": -0.7}, "Ag 4d": {"electrons_per_atom": 9.8, "centre_eV": -4.48, "lower_mark_eV": -6.1, "upper_mark_eV": -2.4}, "Au 5d": {"electrons_per_atom": 9.8, "centre_eV": -4.27, "lower_mark_eV": -6.2, "upper_mark_eV": -2.0}}, "states_at_the_fermi_level_per_eV_per_atom": 0.35, "mean_states_per_eV_per_atom_in_ranges_from_the_fermi_level": {"−1.5 to 0 eV": 0.87, "−0.3 to 0 eV": 0.36, "0 to 0.3 eV": 0.34, "0 to 1.5 eV": 0.3}, "shares_at_the_fermi_level_percent": {"Pt 5d": 46, "Au 5d": 10, "Ag 4d": 5, "the rest": 38}, "states_at_the_fermi_level_per_eV_per_atom_of_its_element": {"Pt 5d": 0.56, "Ag 4d": 0.067, "Au 5d": 0.086}}, "structure": {"cell": {"a": 9.019, "b": 4.114, "c": 6.371, "beta": 98.39}, "sites": [["Pt", "4i", 0.1417, 0, 0.4276], ["Ag", "4i", 0.4265, 0, 0.2901], ["Au", "2a", 0, 0, 0], ["Au", "4i", 0.2862, 0, 0.8497]], "relaxed_in": "r²SCAN", "starting_structure": "a calculated one from the Alexandria database"}, "ground_state": {"method": "r²SCAN", "program": "our DFT code", "energy_above_hull_meV_per_atom": 46, "magnetic_order": "none"}, "notes_on_the_results": {"notes": ["Within 1.5 eV of the Fermi level the density of states, per eV and atom and averaged over about 0.1 eV, is highest (1.36) at the lower end of that range. Within 1.5 eV of the Fermi level it is lowest (0.28) at +1.10 eV."]}, "run_times": {"this_property": ["Our DFT code, r²SCAN single point with density of states (7 atoms, 600 k-points, 3,564-point k-mesh for the density of states): 60 s on 16 vCPUs (Intel Xeon)."]}}